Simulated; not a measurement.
{"formula": "C10H11Br3N4NiO", "space_group": "P-1", "property": "magnetic ground state among collinear orders", "method": {"name": "r²SCAN+rVV10", "program": "dft", "known_error": "On insulators without a U in our tests, it told rightly whether a magnet has a net moment or is an antiferromagnet in 124 of 135, missed measured ordered moments by 0.4 μB on average, and gave an order to 9 of 22 that really have none. Its competing phases and elements may have used any of our builds. Put on one zero, their energies agreed within 0.13 meV per atom in nine of ten, but about one magnetic run in fifty ended in another state."}, "notes": ["The moments are spins alone, and a site's is that within a sphere whose radius is about 0.4 of its atom's shortest bond.", "A label such as N1 counts that element's sites, in the structure's order.", "Without a U, the gap in r²SCAN+rVV10 of a compound with moments on an open d shell can be several times too narrow."], "caution": "Some of these results are doubtful; see the notes after them.", "structure": {"cell": {"a": 8.117, "b": 9.351, "c": 10.509, "alpha": 90.38, "beta": 102.92, "gamma": 112.29}, "sites": [["Ni", "2i", 0.086, 0.1085, 0.1632], ["C", "2i", 0.0125, 0.387, 0.1834], ["C", "2i", 0.0795, 0.5134, 0.826], ["C", "2i", 0.2149, 0.4437, 0.248], ["C", "2i", 0.254, 0.818, 0.9222], ["C", "2i", 0.2653, 0.5702, 0.8865], ["C", "2i", 0.3547, 0.7258, 0.9363], ["C", "2i", 0.3706, 0.9364, 0.2464], ["C", "2i", 0.408, 0.866, 0.6265], ["C", "2i", 0.4232, 0.3188, 0.3225], ["C", "2i", 0.4501, 0.1765, 0.3155], ["O", "2i", 0.0059, 0.0545, 0.3373], ["N", "2i", 0.0745, 0.7632, 0.8641], ["N", "2i", 0.2708, 0.3146, 0.2512], ["N", "2i", 0.3124, 0.05, 0.2359], ["N", "2i", 0.4597, 0.0175, 0.6714], ["H", "2i", 0.0074, 0.3925, 0.7865], ["H", "2i", 0.0541, 0.0546, 0.6488], ["H", "2i", 0.0931, 0.1103, 0.4195], ["H", "2i", 0.2434, 0.4997, 0.3471], ["H", "2i", 0.2926, 0.5327, 0.1923], ["H", "2i", 0.2962, 0.8202, 0.1979], ["H", "2i", 0.3153, 0.9405, 0.9579], ["H", "2i", 0.338, 0.4932, 0.8936], ["H", "2i", 0.3873, 0.0877, 0.6466], ["H", "2i", 0.5002, 0.7747, 0.9836], ["H", "2i", 0.4727, 0.5779, 0.6167], ["Br", "2i", 0.144, 0.1587, 0.9351], ["Br", "2i", 0.1823, 0.7523, 0.5132], ["Br", "2i", 0.2822, 0.2774, 0.6037]], "relaxed_in": "r²SCAN+rVV10", "starting_structure": "a measured one from the Crystallography Open Database"}, "values": {"magnetic_order": "ferromagnetic", "kind_of_order_is_decided_in_this_method": false, "net_moment_μB_per_formula_unit": 2.0, "magnetisation_T": 0.065, "site_moments_μB": {"Ni": 1.58, "N1": 0.04, "N2": 0.05, "N3": 0.03, "Br1": 0.1}, "list_of_orders": [{"order": "spins opposed in none of the Ni–Ni pairs at 3.67 Å, none at 7.66 Å, all at 8.12 Å and none at 8.56 Å", "energy_meV_per_magnetic_atom": -0.1}, {"order": "spins opposed in none of the Ni–Ni pairs at 3.67 Å, all at 7.66 Å, all at 8.12 Å and none at 8.56 Å", "energy_meV_per_magnetic_atom": -0.1}, {"order": "spins opposed in none of the Ni–Ni pairs at 3.67 Å, all at 7.66 Å, all at 8.12 Å and all at 8.56 Å", "energy_meV_per_magnetic_atom": -0.1}, {"order": "spins opposed in none of the Ni–Ni pairs at 3.67 Å, all at 7.66 Å, none at 8.12 Å and all at 8.56 Å", "energy_meV_per_magnetic_atom": 0.0}, {"order": "parallel spins", "energy_meV_per_magnetic_atom": 0}, {"order": "spins opposed in all of the Ni–Ni pairs at 3.67 Å, all at 7.66 Å, none at 8.12 Å and all at 8.56 Å", "energy_meV_per_magnetic_atom": 4.2}]}, "ground_state": {"method": "r²SCAN+rVV10", "program": "dft", "energy_above_hull_meV_per_atom": 236}, "notes_on_the_results": {"notes": ["By their coarse meshes of k-points, the list's energies can be several meV off.", "Its volume ends 5% smaller than in the measured structure from which it began. The calculation leaves out thermal and zero-point expansion.", "The magnetic order is undecided, since the lowest states are too close to rank with confidence. One of them has opposed spins and no net moment, and the values are for another.", "No state is clearly lower than this one, of those found from 22 collinear starts. The list's distances and energies, per Ni, are from rougher runs with fewer k-points, on the structure relaxed from parallel spins. With the full k-points, and relaxed only where that promised a gain, the best other state lies 0.1 meV per Ni lower. That is so slight that parallel spins are shown by convention. The gap depends on the order: in r²SCAN+rVV10 and on the same k-points, another state, with opposed spins and no net moment, has a gap that is 0.05 eV wider. The list leaves out further states, from 0.0 up."]}}